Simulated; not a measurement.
{"formula": "NdPdSn", "space_group": "Pnma", "property": "orbital make-up of the electronic states", "method": {"name": "r²SCAN, with Löwdin's projections of the states", "program": "our DFT code", "known_error": "In our tests on 61 crystals, our DFT code and VASP agreed within 0.05 eV on a centre and 1 point on a share nine times in ten, but another choice of orbitals often changes a share by 10 to 60% of itself, and typically moves a centre by 0.1 eV, or by 0.3 for an early metal's d and 0.7 for a metal's p."}, "notes": ["Our DFT code projects the states on free atoms' orbitals, made orthogonal by Löwdin's method, and our own script averages over energy, so counts and shares are approximate.", "A shell's centre is the mean energy of the middle 80% of its filled states, over all its element's atoms, and its marks are the means around their 10% and 90% points. Its count includes its share of the bonds, so a formally empty shell has one too.", "Energies are from the Fermi level, and states are counted down to −12 eV, or −17 for Nd 5d, Sn 5s and Sn 5p. A shell may have gaps between its marks, so its centre is a mean and needn't be a level. Weight in a distant band can pull a mark far out, and the centre too.", "Densities of states are of both spins, and are converged to about 5%, except beside narrow peaks and in dips. Those at the Fermi level are averaged over about 0.1 eV, so beside a steep edge they take in its tail.", "The rest of the states lies in shells that aren't named, such as most elements' outer s, or in no orbital, as between the atoms. Most metals' empty p shells aren't projected on, so their neighbours' counts and shares take in part of that weight.", "The d shell of Nd is wide enough to take in part of the neighbours' states, so its weight in the filled states and at the Fermi level can be too high.", "These states are calculated without spin–orbit coupling, which would split Sn 5p.", "The remaining notes are on the crystal's structure and ground state.", "Nd is calculated as trivalent, with its 4f electrons held in the core, so their moment and levels are left out. Its PAW file is pslibrary's, regenerated with an added f projector that was set by agreement with VASP.", "The ground state's values with spin–orbit coupling are our DFT code's without it, plus the changes that VASP finds in r²SCAN, since our DFT code can't add it with our PAW files that hold 4f electrons in the core."], "values": {"filled_shells": {"Nd 5d": {"electrons_per_atom": 2.1, "centre_eV": -2.12, "lower_mark_eV": -6.0, "upper_mark_eV": -0.3}, "Pd 4d": {"electrons_per_atom": 9.3, "centre_eV": -3.12, "lower_mark_eV": -4.0, "upper_mark_eV": -1.9}, "Sn 5s": {"electrons_per_atom": 1.4, "centre_eV": -7.55, "lower_mark_eV": -8.4, "upper_mark_eV": -3.6}, "Sn 5p": {"electrons_per_atom": 2.9, "centre_eV": -2.3, "lower_mark_eV": -4.3, "upper_mark_eV": -0.4}}, "states_at_the_fermi_level_per_eV_per_atom": 0.62, "mean_states_per_eV_per_atom_in_ranges_from_the_fermi_level": {"−1.5 to 0 eV": 0.69, "−0.3 to 0 eV": 0.72, "0 to 0.3 eV": 0.46, "0 to 1.5 eV": 0.5}, "shares_at_the_fermi_level_percent": {"Nd 5d": 41, "Sn 5p": 35, "Pd 4d": 16, "Sn 5s": 2, "the rest": 6}, "states_at_the_fermi_level_per_eV_per_atom_of_its_element": {"Nd 5d": 0.75, "Pd 4d": 0.3, "Sn 5s": 0.032, "Sn 5p": 0.65}}, "structure": {"cell": {"a": 7.511, "b": 4.703, "c": 7.987}, "sites": [["Nd", "4c", 0.0119, 0.25, 0.2034], ["Pd", "4c", 0.3015, 0.25, 0.9163], ["Sn", "4c", 0.19, 0.25, 0.588]], "relaxed_in": "r²SCAN", "starting_structure": "a calculated one from the Materials Project"}, "ground_state": {"method": "r²SCAN", "program": "our DFT code", "energy_above_hull_meV_per_atom": 0, "magnetic_order_without_4f_moments": "none"}, "notes_on_the_results": {"notes": ["Within 1.5 eV of the Fermi level the density of states, per eV and atom and averaged over about 0.1 eV, is highest (0.89) at +0.90 eV. It stays above half of that from +0.68 to +1.33 eV. Within 1.5 eV of the Fermi level it is lowest (0.32) at +0.45 eV."]}, "run_times": {"this_property": ["Our DFT code, r²SCAN single point with density of states (12 atoms, 200 k-points, 1,134-point k-mesh for the density of states): 85 s on 16 vCPUs (Intel Xeon)."]}}